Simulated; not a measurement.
{"formula": "Li2FeF5", "space_group": "C2/c", "property": "vacancy", "of": {"defect": "Li vacancy", "charge": 0}, "method": {"name": "r²SCAN+U (U = 2.5 eV on Fe) supercell, relaxed in a fixed cell", "program": "dft", "known_error": ""}, "notes": ["It is in an antiferromagnetic supercell of 128 atoms that repeats every 10.1 Å.", "In the compound the chemical potential of Li is at most its element's, and wherever it is lower, the vacancy costs less by as much.", "Only the neutral defect was calculated, though in a crystal with a gap a charged one may cost less.", "The remaining notes are on the crystal's structure and ground state.", "In our tests on five chlorides and bromides, the gap in r²SCAN with a U was up to 1.5 eV too narrow. We have tested no fluoride, whose gap may be several eV too narrow.", "r²SCAN+U can choose the wrong magnetic order, or give one to a crystal that really has none."], "structure": {"cell": {"a": 9.975, "b": 5.054, "c": 7.14, "beta": 111.65}, "sites": [["Li", "8f", 0.1362, 0.4818, 0.2304], ["Fe", "4a", 0, 0, 0], ["F", "4e", 0, 0.819, 0.25], ["F", "8f", 0.0821, 0.3247, 0.4508], ["F", "8f", 0.185, 0.1471, 0.1481]], "relaxed_in": "r²SCAN+U (U = 2.5 eV on Fe)", "starting_structure": "a calculated one from the Materials Project"}, "values": {"formation_energy_with_its_atom_put_in_its_element_eV": 6.66, "element_as": "bcc Li (space group Im-3m)", "change_of_net_moment_muB": 1.0}, "ground_state": {"method": "r²SCAN+U", "program": "dft", "energy_above_hull_meV_per_atom": 8, "magnetic_order": "antiferromagnetic"}, "notes_on_the_results": {"notes": ["Relaxing moves the nearest atoms: 6 F by 0.03 to 0.19 Å outwards.", "The crystal's gap in r²SCAN+U is 3.63 eV, and the vacancy leaves 1.0 empty states in it, about 0.7 eV above the valence band, and 3.0 empty states in it, about 2.1 eV above the valence band, and 2.0 empty states in it, about 3.2 eV above the valence band. Its filled levels lie up to about 0.2 eV above the valence band.", "If Li's charge in the crystal is +1, as was assumed, its vacancy leaves one hole. A U can hold it on single atoms, so relaxations were started with it on chosen atoms, and with none chosen. In the lowest, it goes partly to 1 Fe at 3.0 Å from the empty site. The moment within that atom's sphere is 3.3 μB, against 4.1 in the crystal. Of the three starts, two ended in that state. The start with none chosen ended with it on no single atom with a U, 0.09 eV higher. No start put a hole on an anion. Other placements may be lower.", "A learned potential (PET-OMat) gave DFT its first guess, and found no other low minimum by pushing the atoms around this vacancy."]}, "run_times": {"this_property": ["The learned potential PET-OMat, relaxations of a supercell with a vacancy (127 atoms, 1 defect position): 88 s on 16 vCPUs (AMD EPYC).", "r²SCAN+U relaxation in a fixed cell, 4 runs (6 k-points, spin-polarised): from 86 s (128 atoms, 6 steps) to 19 min (127 atoms, 16 steps) on 16 vCPUs, summing to 30 min.", "r²SCAN+U single point, 3 runs (spin-polarised): from 7 s (32 atoms, 24 k-points) to 85 s (127 atoms, 15 k-points) on 16 vCPUs, summing to 2.0 min.", "Together these used 9.0 vCPU-hours.", "Its runs, timed or not, include those on the perfect crystal, but not any shared ones behind its element's energy."]}}